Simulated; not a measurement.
{"formula": "NiB", "space_group": "I4_1/amd", "property": "optical response and colour of a metal", "method": {"name": "r²SCAN", "program": "dft", "known_error": "In our tests on 21 metals, its reflectance near 633 nm missed the measured one by 4 percentage points in the median, but by 19 to 28 in copper, TiN and AuAl₂, and in an earlier test by 38 in VN."}, "notes": ["The spectrum is that of independent particles, without local fields or spin–orbit coupling. The free electrons' damping isn't calculated, but taken as 0.1 eV. The transitions between bands are smeared by 0.1 eV, and their lifetimes, which would smooth peaks and dips, are left out.", "A reflectance is a flat surface's at normal incidence, and the colour is that of its mirror reflection in daylight. They and ε are means over polarisations. The film is free-standing and has that mean ε, and the sunlight is AM1.5G. The sphere is far smaller than the wavelength, and a value for a range is a mean over photon energy. The dip is the lowest clear local minimum from 390 to 750 nm, and its place is only rough.", "The lowest plasmon is taken as the first energy at which ε₁ rises through zero with an ε₂ under 2, or under 5 if that zero is sharp. The strongest peak of energy loss can lie far higher. Over 8 eV ε₁ often grazes zero, so the plasmon can be many eV wide, and another zero could have counted. Its energy hasn't been tested against measurement."], "caution": "The crystal's structure or ground state is in some doubt; see the notes after the results.", "structure": {"origin_choice": 2, "cell": {"a": 2.938, "c": 14.663}, "sites": [["Ni", "8e", 0, 0.25, 0.0737], ["B", "8e", 0, 0.25, 0.2157]], "relaxed_in": "r²SCAN", "starting_structure": "a guess, made by putting other elements into another crystal's structure, and relaxing or resizing it with learned potentials"}, "values": {"unscreened_plasma_energy_of_free_electrons_eV": 4.26, "least_unscreened_plasma_energy_over_polarisations_eV": 3.6, "polarisation_of_plasmon_and_onset": "across c", "lowest_plasmon_eV": 23.38, "interband_onset_eV": null, "reflectance_percent": {"450 nm": 50, "550 nm": 52, "633 nm": 53, "650 nm": 53}, "permittivity_at_633_nm": {"ε1": 2.1, "ε2": 21}, "dip_in_reflectance": {"wavelength_nm": 720, "reflectance_percent": 49}, "interband_ε2": {"0.5 eV": 75, "0.75 eV": 22, "1 eV": 21, "1.25 eV": 24, "1.5 eV": 22, "2 eV": 20, "3 eV": 10, "5 eV": 7.7}, "colour_CIELAB": {"L*": 78, "a*": -1, "b*": 3, "C*": 3}, "sunlight_absorbed_by_an_opaque_piece_percent": 44, "daylight_through_a_10_nm_film_percent": 24, "width_of_hyperbolic_range_eV": 0.0, "absorption_of_a_small_sphere_in_water_um2_per_um3": {"400 to 700 nm": 17, "700 to 1350 nm": 6.4}, "mean_interband_ε2_from_800_to_2500_nm": 28}, "ground_state": {"method": "r²SCAN", "program": "dft", "energy_above_hull_meV_per_atom": 20, "magnetic_order": "none"}, "notes_on_the_results": {"notes": ["The DFT code found the electrons' ground state again for the spectrum, with its own PAW datasets, at the structure that an earlier build had relaxed. The spectrum's ε₁ includes, at each photon energy, the part from the empty bands above those that are summed, and from the atoms' cores where their datasets allow that.", "The free electrons' plasma energy is 4.26 eV (4.6 across c and 3.6 along c). The plasmon is given for light polarised across c, where the crystal conducts best. That polarisation's ε₁ first rises through zero at 1.51 eV, but with an ε₂ of 17 that is too damped to count as a plasmon. The lowest zero that is sharp, or has little loss, is the plasmon at 23.38 eV. By axis, the lowest plasmons are: none under 8 eV (a zero at 1.51 eV is too damped) across c and 6.62 eV (a zero at 0.90 eV is too damped) along c.", "Up to 8 eV, the mean ε₂ of the transitions between bands has local peaks of 10 at 4.3 eV and 9.1 at 7.1 eV. For light polarised across c, the ε₂ of the transitions between bands is already over 1 at 0.3 eV, the lowest energy that is looked at, so no onset is given. A clear window, in which it stays under 1 just above the plasmon, is looked for only where the plasmon lies under 5 eV.", "At 633 nm, by axis, ε is 4.9 + 21i across c and −3.5 + 20i along c. Depending on the polarisation, it reflects 51% across c and 57% along c, a contrast of 6 points.", "The absorption of a small sphere of it in water has no strong, clear peak between 0.5 and 5 eV, but rises to 51 μm² per μm³ by 5 eV. The sphere's plasmon needs ε₁ near −3.5 and a small ε₂.", "From 5.32 eV to 6.62 eV, ε₁ is negative for one polarisation and positive for another, and that is the widest of several such stretches. But to count as hyperbolic it has to be larger in size than ε₂ in both, and no such range is 0.05 eV wide. Within that stretch it comes nearest at 6.08 eV, where ε is 4.6 + 9.7i across c and −2.7 + 6.6i along c.", "The remaining notes are on the crystal's structure and ground state.", "Another structure of this formula, a measured one (COD 9008947) in space group Cmcm, lies 18 meV per atom below the crystal."]}, "run_times": {"this_property": ["r²SCAN single point with independent-particle optics (8 atoms, 1,125 k-points, 45 empty bands, k·p interpolation between the k-points): 16 s on 16 vCPUs (Intel Xeon)."]}}